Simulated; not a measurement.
{"material": "amorphous Si₇₄Al₁₉Sr₇ oxynitride with 43% N", "family": "silicate glasses and oxynitrides", "design": {"base": "Si", "second": "Sr", "second_percent": 7, "third": "Al", "third_percent": 19, "fourth": null, "fourth_percent": 0, "nitrogen": 43}, "nominal_atomic_percent": {"Al": 7.57, "N": 25.87, "O": 34.29, "Si": 29.48, "Sr": 2.79}, "method": "The learned potential PET-MAD-S 1.6 cooled 6 melts of about 100 atoms (starting temperature 3600 to 4500 K) at 80 to 99 K/ps, with its pressure corrected to DFT's, to 45% of their starting temperature, and then to 300 K in a few ps. r²SCAN+rVV10 then relaxed each glass's atoms and volume at 0 K. Springs kept the hot anions from pairing. So fast a quench leaves more disorder than a real glass has, and the composition may really crystallise or unmix. VASP then calculated the cells in r²SCAN+rVV10 at one k-point, without spin. A cell counts as relaxed if no force is over 0.15 eV/Å. A learned potential proposes how the ions follow a strain or a field, and directions in which it slides are pinned. That can leave one cell's modulus a fifth too high. The moduli are Voigt's averages, an upper bound. Neighbours are counted within 1.32 times the cation's usual distance to its three nearest anions, and their means are over the cations. The mean bond length averages each kind of bond's median. The formation energy is from the elements' crystals and molecules, whose runs had their own cutoff and k-meshes, with no correction. The electrons' responses are plain r²SCAN's. The spectrum is of independent electrons on a finer mesh, with the empty bands raised by HSE06's shift. Tauc's line is fitted where α is 30,000 to 200,000 per cm, and no gap is given where it ends well below the cells' lowest transitions. The index is at 633 nm, from ε∞ in a finite field, with that spectrum's dispersion.", "check_against_measurements": {"summary": "Against measurements on dense films and bulk glasses of oxides and oxynitrides, this method's mean error, and its root-mean-square error in a change, were: density 1% low and 5% (45 cases); Young's modulus 18% low and 21% (29 cases); index 1% high and 3% (34 cases); dielectric constant κ 3% low and 37% (76 cases); Tauc gap 13% low and 23% (31 cases, and 1 with no value). Over amorphous materials of all sorts, they were 1% high and 2% for 50 bond lengths, and 1% high and 13% for 53 coordination numbers. No formation energy or thermal conductivity was compared.", "properties": {"density": {"bar": "met", "least_change_taken_as_resolved": "12%"}, "Young's modulus": {"bar": "missed, with an error in a change of 21% (23% among films), against a bar of 11% and 64% for predicting no change", "least_change_taken_as_resolved": "26%"}, "refractive index": {"bar": "missed, with an error in a change of 4.1% among films, against a bar of 3.5% and 19% for predicting no change", "least_change_taken_as_resolved": "7%"}, "dielectric constant κ": {"bar": "missed, with an error in a change of 37% (45% among films), against a bar of 15% and 90% for predicting no change", "least_change_taken_as_resolved": "45%"}, "Tauc gap": {"bar": "missed, with an error in a change of 23%, against a bar of 9% and 39% for predicting no change", "least_change_taken_as_resolved": "26%"}, "mean bond length": {"bar": "missed, with an error in a change of 2.7% among films, against a bar of 2% and 22% for predicting no change", "least_change_taken_as_resolved": "4%"}, "mean coordination number": {"bar": "missed, with an error in a change of 13% (15% among films), against a bar of 10% and 69% for predicting no change", "least_change_taken_as_resolved": "17%"}}}, "density_g_per_cm3": {"mean": 2.923, "standard_error": 0.04, "cells": 6}, "youngs_modulus_gpa": {"mean": 135.394, "standard_error": 5.84, "cells": 6}, "refractive_index": {"mean": 1.766, "standard_error": 0.009, "cells": 4}, "static_dielectric_constant": {"mean": 7.586, "standard_error": 0.169, "cells": 4}, "tauc_gap_ev": {"mean": 5.01, "standard_error": 0.201, "cells": 4}, "mean_coordination": {"mean": 4.234, "standard_error": 0.037, "cells": 6}, "mean_bond_length_angstrom": {"mean": 1.823, "standard_error": 0.009, "cells": 6}, "formation_energy_ev_per_atom": {"mean": -2.142, "standard_error": 0.006, "cells": 6}, "reuss_lower_bound_on_youngs_modulus_gpa": 125.186, "neighbours": {"Al": {"N": {"number": 1.733, "median_distance_angstrom": 1.876}, "O": {"number": 2.378, "median_distance_angstrom": 1.776}}, "N": {"Al": {"number": 0.503, "median_distance_angstrom": 1.876}, "Si": {"number": 2.445, "median_distance_angstrom": 1.727}, "Sr": {"number": 0.213, "median_distance_angstrom": 2.725}}, "O": {"Al": {"number": 0.519, "median_distance_angstrom": 1.776}, "Si": {"number": 1.617, "median_distance_angstrom": 1.644}, "Sr": {"number": 0.398, "median_distance_angstrom": 2.642}}, "Si": {"N": {"number": 2.141, "median_distance_angstrom": 1.727}, "O": {"number": 1.881, "median_distance_angstrom": 1.644}}, "Sr": {"N": {"number": 1.941, "median_distance_angstrom": 2.725}, "O": {"number": 4.824, "median_distance_angstrom": 2.642}}}, "spectrum": {"note": "Near and below the gap it includes the defect states that so fast a quench leaves.", "photon_energy_ev": [4.0, 4.5, 5.0, 5.5, 6.0, 6.5, 7.0, 7.5, 8.0], "epsilon_2": [0.002, 0.008, 0.031, 0.094, 0.317, 0.512, 0.824, 1.27, 1.685]}, "notes_on_the_results": {"remarks": ["HSE06's highest filled and lowest empty levels at Γ, which may be a defect's, lie 4.60, 4.63, 4.56, 3.66 eV apart in the cells. It puts the six levels on each side of the gap 0.94 eV further apart, on average, than r²SCAN does.", "Tauc's line is fitted to the cells' mean r²SCAN spectrum of independent electrons, raised by that much, where α is 30,000 to 200,000 cm⁻¹. α first reaches 10,000 cm⁻¹ at 5.35 eV and 100,000 cm⁻¹ at 6.65 eV.", "The cells' own indices are 1.772, 1.741, 1.783, 1.767, and those cells' mean density is 2.940 g/cm³."]}, "run_times": ["melt and quench on the learned potential PET-MAD-S 1.6 (with VASP's single points, to correct its pressure), 6 runs (98 to 103 atoms): 5,662 to 9,898 s each on 4 vCPUs (AMD EPYC).", "r²SCAN+rVV10 relaxation in VASP, 6 runs (98 to 103 atoms): 171 to 489 s each on 16 vCPUs (AMD EPYC, Intel Xeon).", "r²SCAN response to a field in VASP, 4 runs (98 to 101 atoms): 450 to 945 s each on 16 vCPUs (AMD EPYC, Intel Xeon).", "r²SCAN+rVV10 force constants in VASP, 4 runs (98 to 101 atoms): 348 to 628 s each on 16 vCPUs (AMD EPYC, Intel Xeon).", "r²SCAN+rVV10 elastic constants in VASP, 6 runs (98 to 103 atoms): 497 to 1,054 s each on 16 vCPUs (AMD EPYC, Intel Xeon).", "HSE06 levels in VASP, 4 runs (98 to 101 atoms): 84 to 302 s each on 16 vCPUs (AMD EPYC, Intel Xeon).", "r²SCAN optical spectrum in VASP, 4 runs (98 to 101 atoms): 281 to 440 s each on 16 vCPUs (AMD EPYC, Intel Xeon)."]}